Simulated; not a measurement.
{"material": "Ge/In₀.₅Ga₀.₅P on Ge(110)", "family": "junctions between semiconductors of different families", "design": {"substrate": "Ge", "face": "110", "first": "Ge", "second": "In0.5Ga0.5P"}, "junction": "Ge/In₀.₅Ga₀.₅P on Ge(110)", "substrate": "Ge", "face": "110", "method": "VASP. Each layer is strained to the substrate's lattice and relaxed in r²SCAN+rVV10. Its band edges are HSE06's, plus the shift that spin–orbit coupling gives the valence edge in r²SCAN. A superlattice of the two, relaxed in r²SCAN, lines them up. An alloy's conduction edge is the centre of its lowest unfolded valley. Its valence edge comes from the centre of its cell's three top levels, split again by the standard three-band formula, with its parents' calculated splitting under this strain and the cell's own strength of spin–orbit coupling.", "check_against_measurements": {"summary": "Against 14 measured junctions between families, the barrier for holes missed by 0.38 eV on average and by up to 0.75. Ten have germanium or its tin alloy as one side, six of them from one laboratory, and all ten steps came out too large in size. Only two join a III–V to a II–VI, and both came out about 0.2 eV too small. The other two, with silicon and copper chloride, came out 0.6 eV too small, and silicon-rich layers were left out of these rules after that was seen. Ten were measured on (001), where the offset depends on the interface's make-up, and all were calculated on (110). Barriers for electrons missed by 0.34 on average, their changes were no better than predicting none, and the gaps weren't scored.", "properties": {"barrier for holes": {"bar": "missed, with values 0.38 eV off on average against a bar of 0.34, though its error in a change is 0.17 where predicting no change has 0.49", "least_change_taken_as_resolved": "0.65 eV"}}, "failed": {"barrier for electrons": "an error in a change of 0.34 eV, against a bar of 0.17 and 0.33 for predicting no change"}}, "limits": "The atoms are at rest and the interfaces abrupt. Each layer is taken as coherent and uniform, whether or not it could be grown so. This method's gaps are mostly too small, by up to about 0.3 eV in cubic III–V compounds, 0.5 in cubic II–VI ones and 0.9 in ZnO, so it can close a narrow gap that is really open. Real interfaces between families mix and dope each other, which is left out. Against the centre of the top levels in cells of 256 atoms, in r²SCAN without spin–orbit coupling, an alloy's valence edge was mostly within 0.04 eV, but up to 0.12 too low in alloys of very unlike anions, whose highest, partly localised level lay up to 0.18 above it. The small cell also mixes the valleys, so the conduction edge can lie 0.3 eV above the cell's lowest level, and is then uncertain by about 0.1.", "definition": "A barrier is the step in energy that a carrier meets in passing from the first layer into the second, as the mean of the superlattice's two interfaces. For electrons it is the second layer's conduction edge less the first's, and for holes the first layer's valence edge less the second's.", "barriers_eV": {"HSE06": {"electrons": 0.228, "holes": 0.93}, "HSE06 with spin–orbit coupling": {"electrons": 0.228, "holes": 1.0}}, "alignment_as_calculated": "of type I, with both carriers in the first layer, though its smaller barrier is near enough to zero for the method's error to change the type", "first_layer": {"material": "Ge", "cell": "four atoms", "unstrained_a_by_Vegards_law_A": 5.65, "mean_strain_in_plane_percent": 0.0, "strain_along_growth_axis_percent": -0.0, "mean_tensile_stress_in_plane_GPa": -0.1, "mean_bond_lengths_A": {"Ge–Ge": 2.447}, "band_gap_eV": {"HSE06": 0.812, "HSE06 with spin–orbit coupling": 0.716}, "HSE06_valleys_above_conduction_edge_eV": {"L": [-0.0, -0.0, 0.0, 0.0], "Γ": [0.09], "Δ": [0.24, 0.24, 0.24], "X": [0.44, 0.44, 0.44]}, "r2SCAN_splitting_of_top_two_valence_bands_eV": 0.0, "structure_before_relaxing": {"cell_A": [[3.995, 0.0, 0.0], [0.0, 5.65, 0.0], [0.0, 0.0, 3.995]], "symbols": ["Ge", "Ge", "Ge", "Ge"], "positions_A": [[0.0, 0.0, 0.999], [0.0, 1.412, 2.996], [1.998, 2.825, 2.996], [1.998, 4.238, 0.999]]}, "structure_after_relaxing": {"cell_A": [[3.995, 0.0, 0.0], [0.0, 5.65, 0.0], [0.0, 0.0, 3.995]], "symbols": ["Ge", "Ge", "Ge", "Ge"], "positions_A": [[0.0, 0.0, 0.999], [0.0, 1.412, 2.996], [1.998, 2.825, 2.996], [1.998, 4.238, 0.999]]}}, "second_layer": {"material": "In0.5Ga0.5P", "cell": "one special quasirandom structure of 32 atoms", "unstrained_a_by_Vegards_law_A": 5.66, "mean_strain_in_plane_percent": -0.18, "strain_along_growth_axis_percent": 0.04, "mean_tensile_stress_in_plane_GPa": -0.2, "mean_bond_lengths_A": {"Ga–P": 2.374, "In–P": 2.529}, "band_gap_eV": {"HSE06": 1.97, "HSE06 with spin–orbit coupling": 1.944}, "HSE06_valleys_above_conduction_edge_eV": {"Γ": [0.0], "X": [0.35, 0.35, 0.22], "Δ": [0.38, 0.38, 0.24], "L": [0.31, 0.31, 0.29, 0.29]}, "splitting_of_top_two_valence_bands_from_its_parents_under_this_strain_eV": 0.013, "small_cells_own_highest_level_above_the_valence_edge_eV": 0.016, "structure_before_relaxing": {"cell_A": [[7.99, 0.0, 0.0], [0.0, 11.3, 0.0], [0.0, 0.0, 8.013]], "symbols": ["In", "P", "In", "P", "Ga", "P", "In", "P", "In", "P", "In", "P", "In", "P", "Ga", "P", "Ga", "P", "In", "P", "Ga", "P", "Ga", "P", "In", "P", "Ga", "P", "Ga", "P", "Ga", "P"], "positions_A": [[0.0, 0.0, 1.002], [0.0, 1.412, 3.005], [1.998, 2.825, 3.005], [1.998, 4.238, 1.002], [0.0, 0.0, 5.008], [0.0, 1.412, 7.011], [1.998, 2.825, 7.011], [1.998, 4.238, 5.008], [0.0, 5.65, 1.002], [0.0, 7.062, 3.005], [1.998, 8.475, 3.005], [1.998, 9.888, 1.002], [0.0, 5.65, 5.008], [0.0, 7.062, 7.011], [1.998, 8.475, 7.011], [1.998, 9.888, 5.008], [3.995, 0.0, 1.002], [3.995, 1.412, 3.005], [5.993, 2.825, 3.005], [5.993, 4.238, 1.002], [3.995, 0.0, 5.008], [3.995, 1.412, 7.011], [5.993, 2.825, 7.011], [5.993, 4.238, 5.008], [3.995, 5.65, 1.002], [3.995, 7.062, 3.005], [5.993, 8.475, 3.005], [5.993, 9.888, 1.002], [3.995, 5.65, 5.008], [3.995, 7.062, 7.011], [5.993, 8.475, 7.011], [5.993, 9.888, 5.008]]}, "structure_after_relaxing": {"cell_A": [[7.99, 0.0, 0.0], [0.0, 11.3, 0.0], [0.0, 0.0, 8.008]], "symbols": ["In", "P", "In", "P", "Ga", "P", "In", "P", "In", "P", "In", "P", "In", "P", "Ga", "P", "Ga", "P", "In", "P", "Ga", "P", "Ga", "P", "In", "P", "Ga", "P", "Ga", "P", "Ga", "P"], "positions_A": [[-0.034, -0.051, 0.964], [0.003, 1.293, 3.113], [2.038, 2.772, 3.045], [1.993, 4.236, 1.005], [-0.038, -0.045, 5.041], [-0.108, 1.41, 6.895], [2.033, 2.776, 6.969], [2.108, 4.359, 5.007], [-0.042, 5.705, 0.96], [-0.111, 7.18, 3.0], [2.032, 8.53, 3.038], [2.106, 9.888, 0.894], [-0.036, 5.71, 5.042], [0.004, 7.293, 7.006], [2.037, 8.542, 6.972], [1.995, 9.995, 5.113], [4.034, -0.065, 0.965], [3.998, 1.182, 3.0], [5.957, 2.769, 3.04], [5.991, 4.115, 0.892], [4.027, -0.054, 5.036], [4.1, 1.297, 7.004], [5.953, 2.768, 6.97], [5.885, 4.236, 5.116], [4.032, 5.7, 0.965], [4.104, 7.062, 3.109], [5.954, 8.519, 3.038], [5.887, 9.78, 1.003], [4.036, 5.708, 5.042], [3.999, 7.175, 6.9], [5.961, 8.53, 6.976], [5.988, 9.885, 5.008]]}}, "superlattice_before_relaxing": {"cell_A": [[7.99, 0.0, 0.0], [0.0, 11.3, 0.0], [0.0, 0.0, 31.997]], "symbols": ["Ge", "Ge", "Ge", "Ge", "Ge", "Ge", "Ge", "Ge", "Ge", "Ge", "Ge", "Ge", "Ge", "Ge", "Ge", "Ge", "Ge", "Ge", "Ge", "Ge", "Ge", "Ge", "Ge", "Ge", "Ge", "Ge", "Ge", "Ge", "Ge", "Ge", "Ge", "Ge", "Ge", "Ge", "Ge", "Ge", "Ge", "Ge", "Ge", "Ge", "Ge", "Ge", "Ge", "Ge", "Ge", "Ge", "Ge", "Ge", "Ge", "Ge", "Ge", "Ge", "Ge", "Ge", "Ge", "Ge", "Ge", "Ge", "Ge", "Ge", "Ge", "Ge", "Ge", "Ge", "In", "P", "In", "P", "Ga", "P", "In", "P", "In", "P", "In", "P", "In", "P", "Ga", "P", "Ga", "P", "In", "P", "Ga", "P", "Ga", "P", "In", "P", "Ga", "P", "Ga", "P", "Ga", "P", "In", "P", "In", "P", "Ga", "P", "In", "P", "In", "P", "In", "P", "In", "P", "Ga", "P", "Ga", "P", "In", "P", "Ga", "P", "Ga", "P", "In", "P", "Ga", "P", "Ga", "P", "Ga", "P"], "positions_A": [[7.99, 0.0, 0.999], [7.99, 1.412, 2.996], [1.998, 2.825, 2.996], [1.998, 4.238, 0.999], [7.99, 0.0, 4.994], [7.99, 1.412, 6.992], [1.998, 2.825, 6.992], [1.998, 4.238, 4.994], [7.99, 0.0, 8.989], [7.99, 1.412, 10.987], [1.998, 2.825, 10.987], [1.998, 4.238, 8.989], [7.99, 0.0, 12.984], [7.99, 1.412, 14.982], [1.998, 2.825, 14.982], [1.998, 4.238, 12.984], [7.99, 5.65, 0.999], [7.99, 7.062, 2.996], [1.998, 8.475, 2.996], [1.998, 9.888, 0.999], [7.99, 5.65, 4.994], [7.99, 7.062, 6.992], [1.998, 8.475, 6.992], [1.998, 9.888, 4.994], [7.99, 5.65, 8.989], [7.99, 7.062, 10.987], [1.998, 8.475, 10.987], [1.998, 9.888, 8.989], [7.99, 5.65, 12.984], [7.99, 7.062, 14.982], [1.998, 8.475, 14.982], [1.998, 9.888, 12.984], [3.995, 0.0, 0.999], [3.995, 1.412, 2.996], [5.993, 2.825, 2.996], [5.993, 4.238, 0.999], [3.995, 0.0, 4.994], [3.995, 1.412, 6.992], [5.993, 2.825, 6.992], [5.993, 4.238, 4.994], [3.995, 0.0, 8.989], [3.995, 1.412, 10.987], [5.993, 2.825, 10.987], [5.993, 4.238, 8.989], [3.995, 0.0, 12.984], [3.995, 1.412, 14.982], [5.993, 2.825, 14.982], [5.993, 4.238, 12.984], [3.995, 5.65, 0.999], [3.995, 7.062, 2.996], [5.993, 8.475, 2.996], [5.993, 9.888, 0.999], [3.995, 5.65, 4.994], [3.995, 7.062, 6.992], [5.993, 8.475, 6.992], [5.993, 9.888, 4.994], [3.995, 5.65, 8.989], [3.995, 7.062, 10.987], [5.993, 8.475, 10.987], [5.993, 9.888, 8.989], [3.995, 5.65, 12.984], [3.995, 7.062, 14.982], [5.993, 8.475, 14.982], [5.993, 9.888, 12.984], [7.957, 11.249, 16.945], [0.003, 1.293, 19.093], [2.038, 2.772, 19.026], [1.993, 4.236, 16.986], [7.952, 11.255, 21.022], [7.883, 1.41, 22.876], [2.033, 2.776, 22.95], [2.108, 4.359, 20.987], [7.948, 5.705, 16.941], [7.88, 7.18, 18.98], [2.032, 8.53, 19.019], [2.106, 9.888, 16.875], [7.955, 5.71, 21.022], [0.004, 7.293, 22.986], [2.037, 8.542, 22.952], [1.995, 9.995, 21.094], [4.034, 11.235, 16.946], [3.998, 1.182, 18.981], [5.957, 2.769, 19.021], [5.991, 4.115, 16.872], [4.027, 11.246, 21.016], [4.1, 1.297, 22.985], [5.953, 2.768, 22.95], [5.885, 4.236, 21.096], [4.032, 5.7, 16.946], [4.104, 7.062, 19.09], [5.954, 8.519, 19.018], [5.887, 9.78, 16.983], [4.036, 5.708, 21.022], [3.999, 7.175, 22.881], [5.961, 8.53, 22.957], [5.988, 9.885, 20.989], [7.957, 11.249, 24.953], [0.003, 1.293, 27.101], [2.038, 2.772, 27.034], [1.993, 4.236, 24.994], [7.952, 11.255, 29.03], [7.883, 1.41, 30.884], [2.033, 2.776, 30.958], [2.108, 4.359, 28.995], [7.948, 5.705, 24.949], [7.88, 7.18, 26.988], [2.032, 8.53, 27.027], [2.106, 9.888, 24.883], [7.955, 5.71, 29.03], [0.004, 7.293, 30.994], [2.037, 8.542, 30.96], [1.995, 9.995, 29.102], [4.034, 11.235, 24.954], [3.998, 1.182, 26.989], [5.957, 2.769, 27.029], [5.991, 4.115, 24.88], [4.027, 11.246, 29.024], [4.1, 1.297, 30.993], [5.953, 2.768, 30.958], [5.885, 4.236, 29.104], [4.032, 5.7, 24.954], [4.104, 7.062, 27.098], [5.954, 8.519, 27.026], [5.887, 9.78, 24.991], [4.036, 5.708, 29.03], [3.999, 7.175, 30.889], [5.961, 8.53, 30.965], [5.988, 9.885, 28.997]]}, "superlattice_after_relaxing": {"cell_A": [[7.99, 0.0, 0.0], [0.0, 11.3, 0.0], [0.0, 0.0, 31.997]], "symbols": ["Ge", "Ge", "Ge", "Ge", "Ge", "Ge", "Ge", "Ge", "Ge", "Ge", "Ge", "Ge", "Ge", "Ge", "Ge", "Ge", "Ge", "Ge", "Ge", "Ge", "Ge", "Ge", "Ge", "Ge", "Ge", "Ge", "Ge", "Ge", "Ge", "Ge", "Ge", "Ge", "Ge", "Ge", "Ge", "Ge", "Ge", "Ge", "Ge", "Ge", "Ge", "Ge", "Ge", "Ge", "Ge", "Ge", "Ge", "Ge", "Ge", "Ge", "Ge", "Ge", "Ge", "Ge", "Ge", "Ge", "Ge", "Ge", "Ge", "Ge", "Ge", "Ge", "Ge", "Ge", "In", "P", "In", "P", "Ga", "P", "In", "P", "In", "P", "In", "P", "In", "P", "Ga", "P", "Ga", "P", "In", "P", "Ga", "P", "Ga", "P", "In", "P", "Ga", "P", "Ga", "P", "Ga", "P", "In", "P", "In", "P", "Ga", "P", "In", "P", "In", "P", "In", "P", "In", "P", "Ga", "P", "Ga", "P", "In", "P", "Ga", "P", "Ga", "P", "In", "P", "Ga", "P", "Ga", "P", "Ga", "P"], "positions_A": [[7.971, 0.054, 0.952], [7.989, 1.549, 2.918], [1.995, 2.976, 2.994], [1.994, 4.376, 1.006], [7.994, 0.142, 4.931], [7.992, 1.548, 6.94], [2.0, 2.958, 6.994], [1.998, 4.363, 5.001], [7.99, 0.136, 8.939], [7.991, 1.552, 10.93], [1.997, 2.967, 10.983], [1.999, 4.379, 8.983], [7.993, 0.146, 12.923], [7.987, 1.506, 14.935], [2.021, 2.87, 14.948], [2.007, 4.37, 12.993], [7.968, 5.759, 0.996], [7.982, 7.202, 2.974], [1.997, 8.615, 2.973], [2.006, 9.956, 0.935], [7.993, 5.78, 4.963], [7.991, 7.205, 6.95], [2.001, 8.617, 6.969], [1.999, 10.023, 4.969], [7.99, 5.789, 8.941], [7.993, 7.187, 10.94], [1.997, 8.606, 10.968], [1.999, 10.024, 8.971], [7.994, 5.791, 12.941], [7.992, 7.203, 14.921], [2.017, 8.579, 14.915], [2.002, 10.043, 12.954], [4.013, 0.059, 0.962], [3.997, 1.561, 2.924], [5.996, 2.975, 2.965], [5.993, 4.29, 0.909], [3.992, 0.144, 4.936], [3.996, 1.544, 6.952], [5.993, 2.958, 6.972], [5.994, 4.369, 4.974], [3.998, 0.137, 8.961], [3.998, 1.559, 10.958], [5.997, 2.968, 10.975], [5.994, 4.375, 8.968], [3.995, 0.15, 12.958], [4.004, 1.423, 15.043], [5.974, 2.87, 14.932], [5.988, 4.378, 12.984], [4.014, 5.753, 0.958], [4.002, 7.203, 2.943], [5.993, 8.617, 2.991], [5.984, 9.922, 0.934], [3.994, 5.779, 4.94], [3.997, 7.201, 6.936], [5.992, 8.619, 6.976], [5.992, 10.035, 4.978], [3.998, 5.79, 8.935], [3.997, 7.199, 10.93], [5.998, 8.606, 10.996], [5.995, 10.02, 8.988], [3.996, 5.789, 12.918], [3.996, 7.165, 14.916], [5.975, 8.577, 14.966], [5.991, 10.046, 12.991], [7.965, 11.212, 16.983], [0.002, 1.16, 19.177], [2.038, 2.621, 19.019], [1.996, 4.078, 16.949], [7.949, 11.112, 21.087], [7.88, 1.276, 22.93], [2.027, 2.647, 22.944], [2.107, 4.229, 20.972], [7.97, 5.603, 16.941], [7.881, 7.042, 19.011], [2.028, 8.39, 19.043], [2.091, 9.802, 16.915], [7.953, 5.574, 21.055], [0.002, 7.148, 23.026], [2.031, 8.401, 22.98], [1.992, 9.851, 21.124], [4.013, 11.18, 16.981], [3.993, 1.037, 19.055], [5.953, 2.618, 19.059], [5.991, 4.043, 16.953], [4.024, 11.101, 21.075], [4.095, 1.169, 23.02], [5.951, 2.634, 22.974], [5.881, 4.105, 21.122], [4.012, 5.607, 16.985], [4.098, 6.93, 19.147], [5.953, 8.382, 19.039], [5.893, 9.728, 17.037], [4.034, 5.578, 21.075], [3.996, 7.035, 22.936], [5.962, 8.387, 22.979], [5.986, 9.743, 21.017], [7.959, 11.121, 25.01], [0.004, 1.162, 27.164], [2.043, 2.633, 27.036], [1.991, 4.097, 24.997], [7.953, 11.109, 29.086], [7.892, 1.296, 30.945], [2.012, 2.739, 31.001], [2.11, 4.237, 28.976], [7.948, 5.568, 24.996], [7.879, 7.053, 27.033], [2.032, 8.398, 27.042], [2.104, 9.755, 24.903], [7.959, 5.572, 29.071], [0.002, 7.125, 31.077], [2.02, 8.436, 31.026], [1.995, 9.842, 29.127], [4.032, 11.098, 24.976], [3.999, 1.04, 27.008], [5.956, 2.632, 27.039], [5.988, 3.983, 24.902], [4.027, 11.101, 29.038], [4.09, 1.267, 30.935], [5.972, 2.72, 31.008], [5.893, 4.108, 29.099], [4.027, 5.565, 25.011], [4.106, 6.938, 27.151], [5.954, 8.392, 27.026], [5.889, 9.65, 25.0], [4.039, 5.574, 29.085], [3.999, 7.045, 30.971], [5.977, 8.432, 30.985], [5.991, 9.737, 28.993]]}, "run_times": ["r²SCAN+rVV10 relaxation of a strained layer in VASP, 2 runs (4 to 32 atoms): 65 to 1,889 s each on 16 vCPUs (AMD EPYC, Intel Xeon).", "r²SCAN and HSE06 levels of a strained layer in VASP, 2 runs (4 to 32 atoms): 246 to 1,858 s each on 16 vCPUs (AMD EPYC, Intel Xeon).", "r²SCAN levels of a strained layer, without and with spin–orbit coupling, in VASP, 2 runs (4 to 32 atoms): 62 to 525 s each on 16 vCPUs (AMD EPYC, Intel Xeon).", "r²SCAN relaxation of the superlattice in VASP (128 atoms): 5,125 s on 60 vCPUs (AMD EPYC)."]}